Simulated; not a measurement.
{"formula": "FeSeS", "space_group": "Pmn2_1", "property": "surface energy and band edges", "of": {"face": "(0 1 0)", "termination": "Se, with Fe at 0.76 Å beneath it as cut"}, "method": {"name": "r²SCAN on a slab, with HSE06 for the band edges that are marked so", "program": "dft", "known_error": "In our tests on ten faces, ionisation energies were on average 0.4 eV off in HSE06 and 0.8 in r²SCAN, and up to 1.1 and 1.7 too low (MgO), and seven faces' affinities 0.3 and 0.4 eV off on average, and up to 0.9 and 1.2; the surface energy is untested."}, "notes": ["The slab has no spin, so any moment that Fe would take up at the face is left out.", "The band edges are the crystal's own, and leave out the face's states in the gap.", "The cut breaks 12.5 Fe–Se (2.36 Å) bonds per nm², for the two new faces together.", "The slab is bare and stoichiometric. A learned potential (PET-OMat) chose its cut and starting positions, from which r²SCAN relaxed it, with its middle held. A reconstruction may have been missed."], "caution": "Some of these results are doubtful; see the notes after them.", "structure": {"cell": {"a": 3.482, "b": 5.588, "c": 4.611}, "sites": [["Fe", "2a", 0, 0.2378, 0], ["Se", "2a", 0, 0.6264, 0.201], ["S", "2a", 0, 0.8806, 0.785]], "relaxed_in": "r²SCAN", "starting_structure": "a calculated one from the Open Quantum Materials Database", "slab": {"atoms": 24, "thickness_A": 22.4, "surface_cell": {"a": 3.48, "b": 4.61, "gamma": 90.0}}}, "values": {"surface_energy_J_per_m2": 1.12, "ionisation_energy_eV": 5.05, "electron_affinity_eV": 4.04, "ionisation_energy_hse06_eV": 5.36, "electron_affinity_hse06_eV": 3.59, "gap_at_face_eV": 0.18, "empty_surface_states_below_conduction_bottom_eV": 0.83, "tensile_surface_stress_averaged_over_directions_N_per_m": 1.6, "outer_atoms_move_out_from_slab_middle_A": {"Se": 0.06}}, "ground_state": {"method": "r²SCAN", "program": "dft", "energy_above_hull_meV_per_atom": 32, "magnetic_order": "none"}, "notes_on_the_results": {"notes": ["The band edges in HSE06 rest on its gap for the crystal, of 1.77 eV. If this gap lies between the filled and the empty d levels of Fe, HSE06 may overstate it, since in pyrite it sets such levels over 1 eV farther apart than GW does (Zhang and Jiang, 2021, Front. Chem. 9, 747972).", "The remaining notes are on the crystal's structure and ground state.", "Another structure of this formula, one from Alexandria in space group P2_1/c, lies 5 meV per atom below the crystal.", "At its size, the gap in r²SCAN is typically 20 to 40% too narrow, by our tests, and can be under half the real one."]}, "run_times": {"this_property": ["The learned potential PET-OMat, first guess at the structure, which DFT may not use (6 atoms): 9 s on 4 vCPUs (Intel Xeon).", "The learned potential PET-OMat, screening and relaxations of candidate slabs, 3 runs (at most 128 atoms): from 38 s (1 face) to 2.5 min (13 faces) on 16 vCPUs, summing to 3.9 min.", "r²SCAN single point, 8 runs: from 14 s (6 atoms, 2,400 k-points) to 69 s (30 atoms, 160 k-points, cell with vacuum) on 16 vCPUs, summing to 4.0 min.", "r²SCAN single point, 9 runs: from 9 s (6 atoms, 144 k-points) to 71 s (24 atoms, 63 k-points, cell with vacuum) on 4 vCPUs, summing to 4.2 min.", "r²SCAN relaxation in a fixed cell, 6 runs (cell with vacuum): from 14 s (30 atoms, 9 k-points, 7 steps) to 52 s (30 atoms, 77 k-points, 4 steps) on 16 vCPUs (AMD EPYC), summing to 2.6 min.", "r²SCAN relaxation in a fixed cell (18 atoms, 20 k-points, cell with vacuum, 5 steps): 31 s on 4 vCPUs (AMD EPYC).", "r²SCAN single point with band energies, 2 runs (cell with vacuum): 32 s (24 atoms, 63 k-points, bands at 37 k-points) and 50 s (42 atoms, 30 k-points, bands at 28 k-points) on 16 vCPUs.", "r²SCAN single point with band energies, 2 runs (6 atoms, bands at 1 k-point): 6 s (72 k-points) and 8 s (192 k-points) on 4 vCPUs.", "HSE06 single point with band energies (6 atoms, 192 k-points, bands at 7 k-points): 35 s on 16 vCPUs (AMD EPYC).", "HSE06 single point, 3 runs (cell with vacuum): from 42 s (18 atoms, 20 k-points) to 2.1 min (18 atoms, 24 k-points) on 16 vCPUs, summing to 3.7 min.", "Together these used 4.6 vCPU-hours.", "These runs were for 3 cuts of its faces together."]}}